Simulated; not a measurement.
{"material": "amorphous HfMgO₃ on monolayer MoTe₂", "family": "amorphous insulators on monolayer channels", "design": {"channel": "MoTe2", "host": "Hf", "guest": "Mg", "share": 0.5, "nitrogen": 0}, "what": "one periodic stack of amorphous HfMgO₃ and monolayer MoTe₂, with two interfaces", "formula": "Hf30Mg30Mo12H8O94Te24", "method": "A stack is periodic, with one perfect trigonal prismatic sheet of 12 formula units between the two faces of a film of the insulator. The film was melted and quenched alone by the learned potential PET-MAD, with every mass set to 25 u, and four hydrogens on each face, which extra anions balance (two H₂O in an oxide). Restraints kept it within 21 Å, the anions apart, and each hydrogen on an anion near its face. That potential, with D3's dispersion, laid the sheet on the film and set the stack's height. Then r²SCAN+rVV10 relaxed its atoms for up to about eight steps at Γ, and r²SCAN at one other k-point lined up the sheet and the film's middle by the potentials at their atoms. The insulator's edges are medians over 6 cells of the glass alone, which PET-MAD quenched and r²SCAN relaxed. They are from PBE0 with 1/ε∞ of exact exchange, in one snapshot of PET-MAD's zero-point and 300 K vibrations. The sheet is cut from the 2H crystal, as r²SCAN+rVV10 relaxes that. Its edges are the free sheet's in HSE06, each moved as spin–orbit coupling moves r²SCAN's. The code is our DFT code, but for the crystal, the spin–orbit shifts and the glass's ε∞, which are VASP's.", "check_against_measurements": {"summary": "This method failed its check, against 20 barriers for holes by photoemission on MoS₂ and WS₂ of one or more layers. A change of insulator was 1.31 eV off (root mean square), where 0.5 was allowed and predicting no change gives 1.28. The values were 1.0 eV off, and the worst, one each of TiO₂ and ZnO, 2.5 eV. Three changes of channel on silica were 0.95 eV off, against 0.57. Six conduction edges by internal photoemission were from 0.4 eV too low to 1.4 eV too high. These figures are from before hydrogen was tethered to the anions in the melt. The channel's gap, which the barrier for electrons subtracts, is unchecked, as are the density, the permittivity and the bonds.", "properties": {}}, "caveats": ["The barriers rest on the dipoles of the film's faces, which the potential and the assumed amount of hydrogen set, and the standard errors leave that out. The potential feels no long-range field, and nothing keeps a film unpolarised. So a stack's barriers are for the film's middle, between faces whose own can differ by 2 eV. An insulator that is grown on a sheet may meet it quite differently, and its screening of the sheet's gap isn't included.", "A stack has a gap if r²SCAN gives it over 0.3 eV at its one k-point. The others are averaged in, and the mean is unsound if they are the majority.", "By our own rule, a cell is partly crystallised if its cations' strongest Bragg peak is over half a perfect crystal's. Glassy ones have 0.15 to 0.4 of it, and some lie between.", "The hybrid's gaps of these glasses can miss those of real films by about 2 eV either way. Silica's is 9.9 eV against a measured 8.9 (Afanas'ev and Stesmans, 2000).", "The quick quench leaves defects in some films, such as molecules of water, or silicon with under four anions."], "this_stack": {"electron_barrier_ev": 2.671, "hole_barrier_ev": 2.12, "r2scan_gap_at_one_k_point_ev": 1.466}, "mean_of_all_stacks": {"electron_barrier_ev": 2.432, "hole_barrier_ev": 2.361, "percent_with_a_gap": 100.0}, "partly_crystallised": false, "strongest_bragg_peak_of_the_cations": 0.253, "closest_pair_across_without_hydrogen": {"atoms": "Te–O", "angstrom": 2.89}, "hydrogens_on_no_anion": 0, "oxygens_with_two_or_more_hydrogens": 0, "quench_ps": 14.4, "structure_from_learned_potential": {"lattice_angstrom": [[12.271, 0.0, 0.0], [-6.135, 10.627, 0.0], [0.0, 0.0, 24.832]], "sites_fractional": [["Mo", 0.1649, 0.6696, 0.0786], ["Te", 0.8317, 0.3383, 0.0035], ["Te", 0.8312, 0.3404, 0.1473], ["Mo", 0.3348, 0.0055, 0.08], ["Te", 0.0013, 0.6719, 0.0046], ["Te", 0.9967, 0.6694, 0.1496], ["Mo", 0.1681, 0.1708, 0.0773], ["Te", 0.8343, 0.836, 0.0028], ["Te", 0.8314, 0.8393, 0.1478], ["Mo", 0.3306, 0.5032, 0.0779], ["Te", 0.0026, 0.1726, 0.0044], ["Te", 0.9972, 0.1673, 0.1453], ["Mo", 0.4998, 0.8373, 0.0776], ["Te", 0.1664, 0.5058, 0.0049], ["Te", 0.1622, 0.5005, 0.1504], ["Mo", 0.4982, 0.3367, 0.0776], ["Te", 0.1697, 0.0039, 0.0072], ["Te", 0.1652, 0.0038, 0.1512], ["Mo", 0.6653, 0.6709, 0.0761], ["Te", 0.3328, 0.338, 0.0051], ["Te", 0.3311, 0.3364, 0.1503], ["Mo", 0.8305, 0.0025, 0.0737], ["Te", 0.4967, 0.6694, 0.0052], ["Te", 0.4995, 0.6703, 0.1497], ["Mo", 0.6651, 0.1722, 0.0759], ["Te", 0.3321, 0.8383, 0.008], ["Te", 0.3336, 0.8361, 0.1511], ["Mo", 0.8318, 0.506, 0.0758], ["Te", 0.4962, 0.1698, 0.0051], ["Te", 0.5027, 0.1732, 0.1509], ["Mo", 0.9995, 0.8375, 0.0775], ["Te", 0.6632, 0.5027, 0.0042], ["Te", 0.6656, 0.5049, 0.1491], ["Mo", 0.9982, 0.3384, 0.0759], ["Te", 0.6619, 0.0035, 0.0028], ["Te", 0.6689, 0.0074, 0.1472], ["O", 0.196, 0.4771, 0.5425], ["Hf", 0.6947, 0.7873, 0.546], ["O", 0.7071, 0.7919, 0.3717], ["O", 0.5044, 0.7748, 0.7058], ["Mg", 0.9619, 0.7479, 0.8051], ["Mg", 0.5854, 0.4831, 0.2898], ["O", 0.2777, 0.4018, 0.733], ["Mg", 0.4492, 0.237, 0.6233], ["O", 0.7063, 0.4221, 0.289], ["O", 0.9114, 0.5941, 0.5198], ["O", 0.678, 0.8641, 0.4783], ["Hf", 0.3831, 0.8696, 0.8141], ["O", 0.3879, 0.4436, 0.5396], ["O", 0.0903, 0.2635, 0.2522], ["O", 0.4679, 0.5802, 0.4372], ["Hf", 0.9797, 0.2338, 0.313], ["O", 0.1072, 0.9806, 0.8779], ["O", 0.777, 0.9142, 0.7328], ["O", 0.0729, 0.828, 0.4652], ["O", 0.4669, 0.9817, 0.7452], ["O", 0.8775, 0.4768, 0.403], ["O", 0.9459, 0.1579, 0.7259], ["Mg", 0.6716, 0.0574, 0.5982], ["Mg", 0.8469, 0.7675, 0.3307], ["O", 0.6212, 0.4467, 0.4566], ["Hf", 0.7586, 0.34, 0.3365], ["O", 0.445, 0.9027, 0.6161], ["O", 0.0243, 0.8462, 0.7275], ["O", 0.5718, 0.1637, 0.6035], ["Hf", 0.2794, 0.9058, 0.5994], ["Hf", 0.548, 0.1689, 0.5251], ["Mg", 0.5058, 0.1473, 0.7926], ["O", 0.5498, 0.4962, 0.3657], ["O", 0.3886, 0.4001, 0.2968], ["O", 0.6504, 0.6076, 0.5911], ["O", 0.3583, 0.0128, 0.5317], ["Hf", 0.5267, 0.0618, 0.363], ["Mg", 0.7294, 0.0477, 0.2746], ["O", 0.4745, 0.8629, 0.3818], ["Mg", 0.7825, 0.4497, 0.4736], ["Mg", 0.0068, 0.0513, 0.5032], ["O", 0.3771, 0.6321, 0.3427], ["Hf", 0.0148, 0.6952, 0.4022], ["O", 0.5674, 0.5938, 0.7461], ["Hf", 0.6278, 0.9334, 0.7452], ["O", 0.9404, 0.6957, 0.6177], ["O", 0.2802, 0.6622, 0.7746], ["Hf", 0.8434, 0.508, 0.599], ["O", 0.9273, 0.2449, 0.4039], ["O", 0.8149, 0.6055, 0.7719], ["Hf", 0.3544, 0.5766, 0.496], ["Mg", 0.9068, 0.6571, 0.7012], ["Mg", 0.7696, 0.2112, 0.7333], ["O", 0.988, 0.4782, 0.5964], ["Hf", 0.1673, 0.1496, 0.3965], ["O", 0.8558, 0.2091, 0.2464], ["O", 0.6841, 0.6503, 0.4965], ["O", 0.1095, 0.3449, 0.6387], ["O", 0.298, 0.2709, 0.6378], ["O", 0.4627, 0.0349, 0.445], ["O", 0.1591, 0.7437, 0.5599], ["O", 0.9735, 0.0091, 0.6567], ["O", 0.5464, 0.8597, 0.8175], ["Hf", 0.5471, 0.912, 0.4637], ["O", 0.7576, 0.4919, 0.6695], ["O", 0.9647, 0.3742, 0.4919], ["Mg", 0.845, 0.0612, 0.6618], ["O", 0.4497, 0.2674, 0.54], ["Hf", 0.5738, 0.4724, 0.5319], ["Mg", 0.7003, 0.4338, 0.7452], ["O", 0.8914, 0.8617, 0.55], ["O", 0.1738, 0.091, 0.3162], ["O", 0.2662, 0.7698, 0.8765], ["O", 0.7132, 0.6669, 0.2776], ["O", 0.7449, 0.099, 0.7925], ["Hf", 0.3553, 0.4614, 0.369], ["O", 0.0498, 0.6597, 0.8314], ["Hf", 0.0099, 0.7808, 0.5433], ["Mg", 0.2295, 0.2574, 0.2791], ["O", 0.1304, 0.9432, 0.589], ["O", 0.8554, 0.1858, 0.6079], ["Mg", 0.5086, 0.0526, 0.6721], ["O", 0.5846, 0.2475, 0.3766], ["Mg", 0.1291, 0.6256, 0.6435], ["O", 0.8429, 0.0654, 0.8809], ["O", 0.8859, 0.8555, 0.8082], ["O", 0.1915, 0.0877, 0.4782], ["Mg", 0.501, 0.3332, 0.4043], ["O", 0.991, 0.0435, 0.4213], ["O", 0.6587, 0.2673, 0.7562], ["Hf", 0.2912, 0.701, 0.3942], ["Mg", 0.949, 0.9802, 0.8648], ["O", 0.2074, 0.8084, 0.6692], ["Hf", 0.026, 0.4377, 0.4086], ["O", 0.2829, 0.6132, 0.6335], ["O", 0.3823, 0.2131, 0.7885], ["O", 0.2513, 0.9348, 0.7935], ["Mg", 0.2138, 0.0846, 0.8172], ["Hf", 0.6143, 0.5618, 0.672], ["O", 0.3688, 0.7455, 0.4699], ["O", 0.6882, 0.0443, 0.4148], ["Hf", 0.096, 0.5627, 0.7778], ["Hf", 0.467, 0.7526, 0.6278], ["Mg", 0.5515, 0.7769, 0.3365], ["O", 0.0229, 0.3754, 0.7812], ["O", 0.4947, 0.0319, 0.8533], ["Mg", 0.933, 0.1852, 0.8059], ["O", 0.3878, 0.9972, 0.3079], ["Hf", 0.0069, 0.2905, 0.5652], ["O", 0.4877, 0.6992, 0.5492], ["O", 0.1803, 0.0942, 0.7252], ["Hf", 0.2637, 0.9722, 0.4606], ["O", 0.2285, 0.839, 0.3936], ["O", 0.779, 0.7209, 0.684], ["O", 0.048, 0.1082, 0.8095], ["Mg", 0.4043, 0.5982, 0.7374], ["Hf", 0.8096, 0.1856, 0.4672], ["Mg", 0.0726, 0.5605, 0.5245], ["O", 0.0334, 0.8073, 0.3342], ["O", 0.6257, 0.0467, 0.5214], ["Mg", 0.1363, 0.1106, 0.619], ["O", 0.8386, 0.6742, 0.3986], ["Hf", 0.2178, 0.9552, 0.3301], ["O", 0.5882, 0.878, 0.2723], ["O", 0.1628, 0.2958, 0.3559], ["O", 0.7034, 0.2664, 0.4789], ["O", 0.9017, 0.1313, 0.5134], ["O", 0.0271, 0.5813, 0.7107], ["O", 0.8598, 0.0498, 0.3212], ["Hf", 0.214, 0.9412, 0.7174], ["Hf", 0.9715, 0.9961, 0.7426], ["O", 0.4522, 0.5627, 0.6501], ["O", 0.2273, 0.5078, 0.4215], ["O", 0.3486, 0.0607, 0.6588], ["Mg", 0.6541, 0.023, 0.8583], ["O", 0.5141, 0.3645, 0.6879], ["Hf", 0.6592, 0.6334, 0.418], ["Mg", 0.9037, 0.8381, 0.6344], ["O", 0.6784, 0.0647, 0.6825], ["O", 0.6788, 0.1517, 0.3163], ["Hf", 0.2858, 0.4439, 0.6127], ["O", 0.6719, 0.8846, 0.6073], ["O", 0.2906, 0.0739, 0.3928], ["O", 0.1134, 0.6119, 0.35], ["O", 0.122, 0.2064, 0.5537], ["O", 0.3311, 0.3119, 0.4256], ["O", 0.1063, 0.6188, 0.4473], ["Mg", 0.0924, 0.3239, 0.7176], ["O", 0.9515, 0.384, 0.3274], ["Mg", 0.289, 0.258, 0.5128], ["Mg", 0.8148, 0.9785, 0.3936], ["O", 0.6883, 0.4062, 0.5556], ["Mg", 0.7414, 0.729, 0.7625], ["Hf", 0.3395, 0.2824, 0.7226], ["H", 0.0837, 0.5693, 0.3158], ["H", 0.5146, 0.8617, 0.2522], ["H", 0.9215, 0.2282, 0.2206], ["H", 0.7258, 0.6986, 0.2414], ["H", 0.1387, 0.9477, 0.9048], ["H", 0.8688, 0.103, 0.9162], ["H", 0.2794, 0.8059, 0.912], ["H", 0.1265, 0.7062, 0.8551]]}, "structure_after_r2scan": {"lattice_angstrom": [[12.271, 0.0, 0.0], [-6.135, 10.627, 0.0], [0.0, 0.0, 24.832]], "sites_fractional": [["Mo", 0.1811, 0.6738, 0.0754], ["Te", 0.8507, 0.3437, 0.0011], ["Te", 0.8508, 0.3483, 0.1455], ["Mo", 0.3546, 0.0117, 0.0766], ["Te", 0.0203, 0.6776, 0.0004], ["Te", 0.0152, 0.6756, 0.1473], ["Mo", 0.1847, 0.1754, 0.0737], ["Te", 0.8513, 0.8406, 0.0], ["Te", 0.8493, 0.8428, 0.1444], ["Mo", 0.3494, 0.509, 0.0749], ["Te", 0.02, 0.1778, 0.0009], ["Te", 0.0153, 0.1711, 0.1437], ["Mo", 0.5162, 0.8386, 0.0752], ["Te", 0.1837, 0.5102, 0.002], ["Te", 0.181, 0.506, 0.1482], ["Mo", 0.5171, 0.3412, 0.0743], ["Te", 0.1891, 0.0095, 0.0033], ["Te", 0.1835, 0.0085, 0.1472], ["Mo", 0.6812, 0.6745, 0.0727], ["Te", 0.3512, 0.3434, 0.0019], ["Te", 0.3496, 0.341, 0.1467], ["Mo", 0.8498, 0.0081, 0.0709], ["Te", 0.5138, 0.674, 0.0011], ["Te", 0.5173, 0.6733, 0.1475], ["Mo", 0.6832, 0.1791, 0.0741], ["Te", 0.3507, 0.8428, 0.0055], ["Te", 0.3505, 0.8403, 0.1481], ["Mo", 0.852, 0.5134, 0.0725], ["Te", 0.5161, 0.1756, 0.0016], ["Te", 0.5203, 0.1788, 0.1489], ["Mo", 0.0182, 0.8412, 0.0737], ["Te", 0.6818, 0.5077, 0.0006], ["Te", 0.6843, 0.5104, 0.1456], ["Mo", 0.0168, 0.3424, 0.0739], ["Te", 0.678, 0.0082, 0.002], ["Te", 0.6855, 0.0103, 0.1442], ["O", 0.1917, 0.4763, 0.543], ["Hf", 0.6884, 0.7916, 0.5415], ["O", 0.7004, 0.7897, 0.3706], ["O", 0.5059, 0.7697, 0.7064], ["Mg", 0.9605, 0.7536, 0.8116], ["Mg", 0.5804, 0.4823, 0.2908], ["O", 0.2741, 0.4011, 0.7297], ["Mg", 0.4432, 0.2322, 0.6232], ["O", 0.703, 0.4235, 0.2897], ["O", 0.9061, 0.5963, 0.5217], ["O", 0.6737, 0.8678, 0.4739], ["Hf", 0.3853, 0.8685, 0.814], ["O", 0.3857, 0.4443, 0.5401], ["O", 0.09, 0.2668, 0.252], ["O", 0.4624, 0.5797, 0.437], ["Hf", 0.9766, 0.2359, 0.3127], ["O", 0.0846, 0.9414, 0.8723], ["O", 0.7777, 0.9205, 0.7289], ["O", 0.0686, 0.8282, 0.4673], ["O", 0.4704, 0.9783, 0.745], ["O", 0.8723, 0.4755, 0.4041], ["O", 0.957, 0.1565, 0.7259], ["Mg", 0.6715, 0.057, 0.5984], ["Mg", 0.8435, 0.7657, 0.3305], ["O", 0.6175, 0.4475, 0.4585], ["Hf", 0.7568, 0.3433, 0.3375], ["O", 0.4434, 0.8979, 0.6171], ["O", 0.0256, 0.8446, 0.7362], ["O", 0.5683, 0.1605, 0.6039], ["Hf", 0.2773, 0.9021, 0.5997], ["Hf", 0.5448, 0.1682, 0.5259], ["Mg", 0.494, 0.1428, 0.7943], ["O", 0.5442, 0.4926, 0.3667], ["O", 0.3842, 0.4021, 0.297], ["O", 0.6577, 0.6137, 0.5931], ["O", 0.3587, 0.0077, 0.5319], ["Hf", 0.5288, 0.065, 0.3635], ["Mg", 0.727, 0.0486, 0.2749], ["O", 0.4678, 0.8625, 0.3823], ["Mg", 0.7792, 0.4507, 0.4753], ["Mg", 0.0026, 0.0505, 0.5037], ["O", 0.3711, 0.6309, 0.3438], ["Hf", 0.0104, 0.6969, 0.4044], ["O", 0.5567, 0.5773, 0.7487], ["Hf", 0.6267, 0.9325, 0.7445], ["O", 0.9304, 0.7016, 0.6199], ["O", 0.2778, 0.6626, 0.7763], ["Hf", 0.8385, 0.5131, 0.6017], ["O", 0.9194, 0.2458, 0.4028], ["O", 0.8157, 0.6047, 0.778], ["Hf", 0.349, 0.5751, 0.4964], ["Mg", 0.9059, 0.6624, 0.7054], ["Mg", 0.757, 0.2108, 0.7349], ["O", 0.9809, 0.4805, 0.5983], ["Hf", 0.1626, 0.1487, 0.3971], ["O", 0.8539, 0.2048, 0.2433], ["O", 0.6753, 0.6498, 0.4966], ["O", 0.1043, 0.3467, 0.6383], ["O", 0.2912, 0.2677, 0.6366], ["O", 0.461, 0.0382, 0.4449], ["O", 0.1524, 0.7397, 0.5626], ["O", 0.9644, 0.9942, 0.6556], ["O", 0.5482, 0.8579, 0.8175], ["Hf", 0.5384, 0.9133, 0.4634], ["O", 0.7551, 0.4916, 0.6737], ["O", 0.9604, 0.374, 0.4922], ["Mg", 0.8464, 0.0624, 0.6637], ["O", 0.4463, 0.2656, 0.5397], ["Hf", 0.5727, 0.4753, 0.534], ["Mg", 0.7022, 0.4363, 0.7507], ["O", 0.885, 0.8628, 0.548], ["O", 0.1726, 0.0918, 0.3171], ["O", 0.2673, 0.7761, 0.8779], ["O", 0.7108, 0.664, 0.2764], ["O", 0.7477, 0.0995, 0.7914], ["Hf", 0.3501, 0.4609, 0.3696], ["O", 0.0497, 0.6605, 0.8332], ["Hf", 0.0054, 0.7845, 0.5467], ["Mg", 0.2258, 0.2571, 0.2809], ["O", 0.1362, 0.9482, 0.5854], ["O", 0.8547, 0.1835, 0.6081], ["Mg", 0.5047, 0.0475, 0.6715], ["O", 0.5839, 0.2496, 0.3778], ["Mg", 0.1267, 0.6246, 0.6442], ["O", 0.8403, 0.0618, 0.8812], ["O", 0.8673, 0.849, 0.8089], ["O", 0.1876, 0.0883, 0.4792], ["Mg", 0.4971, 0.3318, 0.4068], ["O", 0.9863, 0.0424, 0.4215], ["O", 0.6498, 0.2667, 0.7611], ["Hf", 0.2852, 0.7008, 0.3953], ["Mg", 0.9397, 0.9722, 0.8648], ["O", 0.2027, 0.8072, 0.6699], ["Hf", 0.022, 0.4384, 0.41], ["O", 0.2819, 0.6126, 0.6345], ["O", 0.3715, 0.2106, 0.7892], ["O", 0.264, 0.9453, 0.7927], ["Mg", 0.2056, 0.0755, 0.8185], ["Hf", 0.6087, 0.5548, 0.6738], ["O", 0.364, 0.7446, 0.4706], ["O", 0.6803, 0.0465, 0.4133], ["Hf", 0.0932, 0.5634, 0.779], ["Hf", 0.4656, 0.7475, 0.6287], ["Mg", 0.5441, 0.7773, 0.3376], ["O", 0.0222, 0.3766, 0.7812], ["O", 0.4956, 0.03, 0.8541], ["Mg", 0.9356, 0.1835, 0.8041], ["O", 0.386, 0.9969, 0.3096], ["Hf", 0.004, 0.2901, 0.5648], ["O", 0.4867, 0.7017, 0.5482], ["O", 0.1753, 0.091, 0.7204], ["Hf", 0.2577, 0.9715, 0.4627], ["O", 0.2243, 0.8388, 0.3956], ["O", 0.77, 0.7135, 0.6914], ["O", 0.0474, 0.0983, 0.811], ["Mg", 0.4009, 0.5946, 0.739], ["Hf", 0.8041, 0.1854, 0.4668], ["Mg", 0.065, 0.5619, 0.5261], ["O", 0.0307, 0.8082, 0.3362], ["O", 0.6243, 0.0461, 0.5214], ["Mg", 0.1294, 0.1022, 0.6201], ["O", 0.8331, 0.6732, 0.3994], ["Hf", 0.2164, 0.9553, 0.3319], ["O", 0.5815, 0.8808, 0.2734], ["O", 0.1561, 0.2945, 0.3562], ["O", 0.7012, 0.268, 0.4807], ["O", 0.8978, 0.1312, 0.5119], ["O", 0.0254, 0.5837, 0.7124], ["O", 0.8574, 0.0513, 0.3214], ["Hf", 0.2113, 0.9405, 0.7179], ["Hf", 0.9662, 0.9878, 0.742], ["O", 0.4512, 0.5594, 0.6485], ["O", 0.222, 0.5067, 0.4229], ["O", 0.3464, 0.0574, 0.6589], ["Mg", 0.6558, 0.0229, 0.8569], ["O", 0.5056, 0.3576, 0.6863], ["Hf", 0.6534, 0.6316, 0.4178], ["Mg", 0.8561, 0.8224, 0.6325], ["O", 0.6773, 0.0666, 0.6824], ["O", 0.6794, 0.1563, 0.3156], ["Hf", 0.2817, 0.4393, 0.6135], ["O", 0.6766, 0.8803, 0.6086], ["O", 0.2849, 0.0723, 0.3946], ["O", 0.1078, 0.612, 0.3515], ["O", 0.1181, 0.2067, 0.5545], ["O", 0.3257, 0.3116, 0.4261], ["O", 0.1015, 0.6189, 0.4488], ["Mg", 0.0899, 0.3267, 0.7164], ["O", 0.9501, 0.3865, 0.3263], ["Mg", 0.2858, 0.2574, 0.514], ["Mg", 0.8082, 0.9763, 0.3936], ["O", 0.6837, 0.4072, 0.5585], ["Mg", 0.729, 0.7116, 0.7686], ["Hf", 0.3327, 0.2784, 0.7218], ["H", 0.0757, 0.5664, 0.318], ["H", 0.5062, 0.8724, 0.2573], ["H", 0.923, 0.2214, 0.2198], ["H", 0.7038, 0.7101, 0.2466], ["H", 0.1193, 0.9133, 0.9002], ["H", 0.8673, 0.1039, 0.9155], ["H", 0.2837, 0.8259, 0.91], ["H", 0.1269, 0.708, 0.8565]]}, "definitions": "The barrier for holes is the channel's valence edge less the insulator's, and that for electrons is the insulator's conduction edge less the channel's. By our own rule, the glass's valence edge passes over one filled level for every 20 anions, which in oxides usually puts it 0.2 to 0.7 eV under the highest, and with nitrogen can put it further. Its conduction edge passes over up to as many empty levels that are spread over fewer than ten atoms.", "run_times": ["r²SCAN and HSE06 on the channel in our DFT code, 2 runs (3 to 12 atoms): 17 to 235 s each on 16 vCPUs (AMD EPYC, Intel Xeon).", "melt, quench and vibrations of the glass with PET-MAD, 6 runs (110 atoms): 1,648 to 2,528 s each on 4 vCPUs (AMD EPYC).", "r²SCAN relaxation of the glass in our DFT code, 6 runs (110 atoms): 123 to 495 s each on 16 vCPUs (AMD EPYC, Intel Xeon).", "levels of the glass in our DFT code, once with HSE06 and twice with dielectric-dependent PBE0, 6 runs (110 atoms): 381 to 506 s each on 16 vCPUs (AMD EPYC).", "melt and quench of the film with PET-MAD, 16 runs (162 atoms): 2,779 to 4,248 s each on 4 vCPUs (AMD EPYC).", "relaxation of the sheet on the film with PET-MAD and D3, 16 runs (198 atoms): 366 to 785 s each on 4 vCPUs (AMD EPYC, Intel Xeon).", "r²SCAN+rVV10 relaxation of the stack in our DFT code, 15 runs (198 atoms): 132 to 308 s each on 16 vCPUs (AMD EPYC, Intel Xeon).", "r²SCAN+rVV10 relaxation of the stack in our DFT code, with no result as it stopped with an error, 2 runs: 454 to 759 s each on 16 vCPUs (AMD EPYC, Intel Xeon)."]}